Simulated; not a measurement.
{"formula": "SrHBr", "space_group": "P4/nmm", "property": "Bader charges", "method": {"name": "r²SCAN, with Bader's analysis of the density", "program": "our DFT code", "known_error": "In our tests on over 100 crystals, our DFT code's and VASP's mean charges of an element differed by 0.01 e in the median, and by about 0.3 e at most, in perchlorates, where our DFT code's match a calculation with all the electrons."}, "notes": ["A Bader charge is not an oxidation state: in a salt it's usually smaller, and in an alloy it also counts how the atoms share the space.", "Our own script averages the atoms' charges, and gives any maximum of the density on a bond between two like atoms of a non-metal or metalloid to those atoms.", "The remaining notes are on the crystal's structure and ground state.", "The gap in r²SCAN is typically 20 to 30% too narrow, by our tests."], "structure": {"origin_choice": 2, "cell": {"a": 4.225, "c": 7.329}, "sites": [["Sr", "2c", 0.25, 0.25, 0.1866], ["H", "2a", 0.75, 0.25, 0], ["Br", "2c", 0.25, 0.25, 0.6531]], "relaxed_in": "r²SCAN", "starting_structure": "a calculated one from the Materials Project"}, "values": {"mean_charges_e": {"Sr": 1.55, "H": -0.74, "Br": -0.81}, "mean_basin_volumes_Å3": {"Sr": 18.8, "H": 11.9, "Br": 34.8}}, "ground_state": {"method": "r²SCAN", "program": "our DFT code", "energy_above_hull_meV_per_atom": 0, "magnetic_order": "none"}, "run_times": {"this_property": ["Our DFT code, r²SCAN single point with Bader charges (6 atoms, 294 k-points): 3 s on 4 vCPUs (Intel Xeon 6975P-C)."]}}